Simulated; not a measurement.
{"formula": "LaCuSnSe3", "space_group": "Cmcm", "property": "spin–orbit splittings at the band edges", "method": {"name": "r²SCAN with spin–orbit coupling", "program": "dft", "known_error": "In our tests on 11 semiconductors with no atom heavier than tellurium, r²SCAN's split-off energies were typically 5% under the measured ones (in Carrier and Wei, arXiv:cond-mat/0403409), while its gaps are usually too narrow, and its spin splittings have had only one test against measurement (Sakano et al., arXiv:1205.3005)."}, "notes": ["The bands, and so the gap, were made self-consistent with spin–orbit coupling, with no atom moved.", "The crystal has an inversion, which with time reversal keeps every level twofold, so no band's spins are split.", "Coordinates of k are in the reciprocal axes of the conventional cell.", "The remaining notes are on the crystal's structure and ground state.", "r²SCAN+rVV10 puts Cu's and Ag's filled d levels too high, so such a compound's gap is typically 0.6 to 1.1 eV too narrow, and can close."], "values": {"r²SCAN_gap_without_the_coupling_eV": 1.37, "r²SCAN_gap_with_the_coupling_eV": 1.36, "valence_top_at": "Γ", "conduction_bottom_at": "near k = (0, 0.67, 0)", "valence_spin_splitting_meV": 0, "valence_spin_splitting_coefficient_α_eV_Å": 0, "conduction_spin_splitting_meV": 0, "conduction_spin_splitting_coefficient_α_eV_Å": 0}, "structure": {"cell": {"a": 4.105, "b": 13.29, "c": 11.143}, "sites": [["La", "4a", 0, 0, 0], ["Cu", "4c", 0, 0.4698, 0.25], ["Sn", "4c", 0, 0.7618, 0.25], ["Se", "4c", 0, 0.0801, 0.25], ["Se", "8f", 0, 0.3519, 0.0815]], "relaxed_in": "r²SCAN+rVV10", "starting_structure": "a calculated one from the Open Quantum Materials Database"}, "ground_state": {"method": "r²SCAN+rVV10", "program": "dft", "energy_above_hull_meV_per_atom": 103, "magnetic_order": "none"}, "notes_on_the_results": {"notes": ["Without the coupling, neither edge is a threefold level that lies clear of the other bands, so no split-off energy is given."]}, "run_times": {"this_property": ["r²SCAN single point, 2 runs (12 atoms): 18 s (40 k-points) and 28 s (144 k-points) on 4 vCPUs (Intel Xeon).", "r²SCAN single point with band energies, 2 runs (12 atoms, 40 k-points): 26 s (bands at 37 k-points) and 32 s (bands at 52 k-points) on 4 vCPUs (Intel Xeon).", "r²SCAN+SOC single point with band energies (12 atoms, 40 k-points, with a search for the band edges over many further k-points): 22 s on 16 vCPUs (Intel Xeon).", "Together these used 13 vCPU-minutes."]}}